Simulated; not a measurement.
{"formula": "Ca2Ga3Si", "space_group": "Cm", "property": "optical response and colour of a metal", "method": {"name": "r²SCAN", "program": "dft", "known_error": "In our tests on 21 metals, its reflectance near 633 nm missed the measured one by 4 percentage points in the median, but by 19 to 28 in copper, TiN and AuAl₂, and in an earlier test by 38 in VN."}, "notes": ["The spectrum is that of independent particles, without local fields or spin–orbit coupling. The free electrons' damping isn't calculated, but taken as 0.1 eV. The transitions between bands are smeared by 0.1 eV, and their lifetimes, which would smooth peaks and dips, are left out.", "A reflectance is a flat surface's at normal incidence, and the colour is that of its mirror reflection in daylight. They and ε are means over polarisations. The film is free-standing and has that mean ε, and the sunlight is AM1.5G. The sphere is far smaller than the wavelength, and a value for a range is a mean over photon energy. The dip is the lowest clear local minimum from 390 to 750 nm, and its place is only rough.", "The lowest plasmon is taken as the first energy at which ε₁ rises through zero with an ε₂ under 2, or under 5 if that zero is sharp. The strongest peak of energy loss can lie far higher. Over 8 eV ε₁ often grazes zero, so the plasmon can be many eV wide, and another zero could have counted. Its energy hasn't been tested against measurement."], "values": {"unscreened_plasma_energy_of_free_electrons_eV": 3.76, "least_unscreened_plasma_energy_over_polarisations_eV": 3.2, "polarisation_of_plasmon_and_onset": "in the direction in which the crystal conducts best", "lowest_plasmon_eV": 13.55, "interband_onset_eV": null, "reflectance_percent": {"450 nm": 60, "550 nm": 48, "633 nm": 49, "650 nm": 50}, "permittivity_at_633_nm": {"ε1": 3.0, "ε2": 19}, "dip_in_reflectance": {"wavelength_nm": 570, "reflectance_percent": 47}, "interband_ε2": {"0.5 eV": 45, "0.75 eV": 35, "1 eV": 23, "1.25 eV": 24, "1.5 eV": 25, "2 eV": 18, "3 eV": 18, "5 eV": 5.1}, "colour_CIELAB": {"L*": 76, "a*": 1, "b*": -9, "C*": 9}, "sunlight_absorbed_by_an_opaque_piece_percent": 44, "daylight_through_a_10_nm_film_percent": 23, "width_of_hyperbolic_range_eV": 0.0, "absorption_of_a_small_sphere_in_water_um2_per_um3": {"400 to 700 nm": 11, "700 to 1350 nm": 5.6}, "mean_interband_ε2_from_800_to_2500_nm": 29}, "structure": {"cell": {"a": 10.808, "b": 4.27, "c": 7.074, "beta": 130.17}, "sites": [["Ca", "2a", 0, 0, 0], ["Ca", "2a", 0.1255, 0, 0.6194], ["Ga", "2a", 0.3903, 0, 0.2201], ["Ga", "2a", 0.7184, 0, 0.0158], ["Ga", "2a", 0.7322, 0, 0.4029], ["Si", "2a", 0.4104, 0, 0.609]], "relaxed_in": "r²SCAN", "starting_structure": "a calculated one from the Alexandria database"}, "ground_state": {"method": "r²SCAN", "program": "dft", "energy_above_hull_meV_per_atom": 89, "magnetic_order": "none"}, "notes_on_the_results": {"notes": ["The free electrons' plasma energy is 3.76 eV (4.2 nearly perpendicular to the bc plane, 3.8 along b and 3.2 at 4° from c). The plasmon is given for light polarised in the direction in which the crystal conducts best. That polarisation's ε₁ first rises through zero at 0.93 eV, but with an ε₂ of 28 that is too damped to count as a plasmon. The lowest zero that is sharp, or has little loss, is the plasmon at 13.55 eV.", "Up to 8 eV, the mean ε₂ of the transitions between bands has a local peak of 27 at 2.6 eV. For light polarised in the direction in which the crystal conducts best, the ε₂ of the transitions between bands is already over 1 at 0.3 eV, the lowest energy that is looked at, so no onset is given. A clear window, in which it stays under 1 just above the plasmon, is looked for only where the plasmon lies under 5 eV.", "At 633 nm, by axis, ε is −0.99 + 26i nearly perpendicular to the bc plane, 4.4 + 17i along b and 5.5 + 14i at 9° from c. Depending on the polarisation, the reflectance runs from 40 to 59%, a contrast of 18 points by the unrounded values.", "Between 0.5 and 5 eV, a small sphere of it in water absorbs with its most prominent peak at 2.00 eV, where its cross-section for each volume is 9.9 μm² per μm³ and ε is 5.8 + 12i for the polarisation that absorbs most. By 5 eV that cross-section has risen further, to 95. The sphere's plasmon needs ε₁ near −3.5 and a small ε₂.", "From 2.45 eV to 3.11 eV, ε₁ is negative for one polarisation and positive for another, and that is the widest of several such stretches. But to count as hyperbolic it has to be larger in size than ε₂ in both, and no such range is 0.05 eV wide. Within that stretch it comes nearest at 2.59 eV, where ε is −6.4 + 30i nearly perpendicular to the bc plane and 5.7 + 29i at 5° from c.", "The remaining notes are on the crystal's structure and ground state.", "Another structure of this formula, one from Alexandria in space group Pmm2, lies 89 meV per atom below the crystal."]}, "run_times": {"this_property": ["r²SCAN single point with independent-particle optics (6 atoms, 480 k-points, 240-point k-mesh for the optics, 79 bands, k·p interpolation between the k-points): 3.4 min on 4 vCPUs (Intel Xeon)."]}}